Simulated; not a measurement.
{"material": "amorphous Si₄O₅N₂", "defect": "Cu in place of Si", "method": "These results are calculated by density functional theory, in the hybrid HSE06 unless a key names another functional. The film is modelled by 6 periodic cells, with no surface, which were chosen from 32 for a low energy, a wide gap and few dangling bonds. First learned NEP potentials quenched them from the melt at about 4 K/ps and a chosen density, with springs against gas molecules, and the learned PET-MAD-S 1.6 annealed those. r²SCAN then aged each by keeping whichever of over 100 local disturbances lowered it, and r²SCAN+rVV10 relaxed it to zero stress. Plain r²SCAN then relaxed its atoms once more. Each site is a random Si atom of a cell. The film only relaxes about the defect, and isn't melted or annealed with it, so an impurity that was there during growth may be bonded otherwise. Our plane-wave PAW DFT code relaxed each charge at fixed volume and spin, first in r²SCAN (500 eV) from distorted starts and from the neighbouring charges' structures, and then in HSE06 (450 eV) from the best of those, at the k-point (¼, ¼, ¼), with Γ too for the band edges. Spin–orbit coupling and zero-point motion are left out. Charged cells have Kumagai and Oba's correction, and vertical levels that of Gake et al., both in our own code, with the film's dielectric constants from perturbation theory in r²SCAN, at Γ in one to three of its cells.", "known_error": "In our tests, mostly on vacancies, H and main-group guests in oxides and nitrides, a site's thermodynamic level in HSE06 moved by 0.05 eV in VASP at the same structures (root mean square), by 0.2 in a cell four times as large, and by 0.2 with 60% more starts, which moved a mean of six sites by 0.1. Most hardly moved, and a few by 1 eV or more. Those starts moved HSE06's vertical levels by 0.4 eV, and formation energies in both HSE06 and r²SCAN by 0.2, apart from two sites in Si₃N₄. Where we compared them, HSE06's gaps of such cells lay from about 1.5 eV under measured ones (SiO₂ and AlN) to about 1 over (Nb₂O₅), so whether a level near an edge is in a real film's gap isn't settled.", "check_against_measurements": "We found no measured level of an identified defect in an amorphous nitride. In HSE06, eleven vertical levels in amorphous oxides were 0.9 eV from measured absorption, photoemission and detrapping energies (root mean square), which misses our bar of 0.6, though an absorption also has the attraction that these leave out. The error in a change was 1.2 eV, against 2.1 for predicting none. HSE06's thermodynamic levels in two silicate glasses failed against redox potentials in melts: under 80% of pairs were in order, and changes were worse than predicting none. A melt compensates each charge and these cells don't, and the errors follow the defect's charge, by about 1 eV for each unit.", "warnings": ["Some of these results are doubtful; see the notes after them."], "definitions": "A level is the Fermi level at which two relaxed charges are equal in energy, whatever barrier lies between them. A vertical level keeps the atoms of its first charge, and has no attraction between electron and hole. Each method's edges are its own highest filled and lowest empty levels of the same cell with nothing added. They can be tail states, and they and the film's own traps can lie on the miscoordinated atoms that a fast quench leaves. U is the level at which a charge gains an electron less that at which it loses one. It is given only at sites where every carrier is on or beside the defect, and the spin on the Cu changes in both steps with no bond between anions made or broken, so its mean needn't be the difference of the mean levels. A carrier counts as spread if under about half of it lies in a sphere of 15 atoms' volume. So small a cell can't hold a shallow, hydrogen-like state. A state with no unpaired electron is spin-restricted. Each method has its own state of each charge, which is the lowest that it found, except that one with a spread carrier has to be 0.7 eV lower to count, and one with a carrier trapped elsewhere 0.5 eV. Charges that weren't tried can be lower, as the film itself can trap further carriers. A bond is any contact within 0.45 Å of the covalent radii's sum that no third atom bridges at over 80°. Formation energies have the Fermi level at the method's own valence edge, and exchange atoms with fcc Cu and Si. They leave out what the glass itself gained, where undoing the defect shows a gain. If the Cu held all the change, its formal valence would be the charge plus 4.", "charges_tried": ["0", "−1", "−2"], "charges_left_out_as_too_large_for_the_cell": ["−3"], "sites": 6, "levels": [{"charges": "0/−1", "above_valence_edge_in_hse06_ev": {"mean": 1.17, "standard_deviation": 0.35, "sites": 6}, "below_conduction_edge_in_hse06_ev": {"mean": 4.28, "standard_deviation": 0.39, "sites": 6}, "above_valence_edge_by_site_in_hse06_ev": [0.91, 1.35, 0.91, 1.56, 0.78, 1.53], "above_valence_edge_where_all_carriers_are_on_or_beside_the_defect_in_hse06_ev": {"mean": 1.23, "standard_deviation": 0.46, "sites": 2}, "above_valence_edge_in_r2scan_ev": {"mean": 0.47, "standard_deviation": 0.28, "sites": 6}, "notes_on_hse06": ["At 3 of the 6 sites a carrier lies mainly on the film's atoms beyond the defect's first neighbours at charge 0, in a trap that the film has anyway or that the defect made.", "At 1 of the 6 sites the spin changes on the atoms beside the Cu, and hardly on the Cu itself.", "At 1 of the 6 sites a carrier lies mainly on the film's atoms beyond the defect's first neighbours at charge −1, in a trap that the film has anyway or that the defect made."]}, {"charges": "−1/−2", "above_valence_edge_in_hse06_ev": {"mean": 2.24, "standard_deviation": 0.56, "sites": 6}, "below_conduction_edge_in_hse06_ev": {"mean": 3.22, "standard_deviation": 0.4, "sites": 6}, "above_valence_edge_by_site_in_hse06_ev": [3.13, 1.84, 1.89, 2.75, 1.97, 1.84], "above_valence_edge_where_all_carriers_are_on_or_beside_the_defect_in_hse06_ev": {"mean": 2.32, "standard_deviation": 0.59, "sites": 5}, "above_valence_edge_in_r2scan_ev": {"mean": 2.02, "standard_deviation": 0.61, "sites": 6}, "notes_on_hse06": ["At 1 of the 6 sites a carrier lies mainly on the film's atoms beyond the defect's first neighbours at charge −1, in a trap that the film has anyway or that the defect made."]}], "vertical_levels": [{"from_charge": "0", "to_charge": "−1", "above_valence_edge_in_hse06_ev": {"mean": 2.27, "sites": 1}, "below_conduction_edge_in_hse06_ev": {"mean": 3.68, "sites": 1}, "above_valence_edge_by_site_in_hse06_ev": [2.27, null, null, null, null, null], "notes_on_hse06": ["At 5 of the 6 sites there is no value, as a carrier lay away from the defect, the orbital nearest the gap wasn't the defect's, the changed state wasn't found on it, or a calculation failed. The mean leaves such sites out."]}, {"from_charge": "−1", "to_charge": "0", "above_valence_edge_in_hse06_ev": {"mean": 0.51, "sites": 1}, "below_conduction_edge_in_hse06_ev": {"mean": 5.1, "sites": 1}, "above_valence_edge_by_site_in_hse06_ev": [null, null, null, 0.51, null, null], "notes_on_hse06": ["At 5 of the 6 sites there is no value, as a carrier lay away from the defect, the orbital nearest the gap wasn't the defect's, the changed state wasn't found on it, or a calculation failed. The mean leaves such sites out."]}, {"from_charge": "−1", "to_charge": "−2", "above_valence_edge_in_hse06_ev": {"mean": 3.63, "standard_deviation": 0.71, "sites": 5}, "below_conduction_edge_in_hse06_ev": {"mean": 1.85, "standard_deviation": 0.33, "sites": 5}, "above_valence_edge_by_site_in_hse06_ev": [4.39, null, 2.91, 3.79, 2.87, 4.21], "notes_on_hse06": ["At 1 of the 6 sites there is no value, as a carrier lay away from the defect, the orbital nearest the gap wasn't the defect's, the changed state wasn't found on it, or a calculation failed. The mean leaves such sites out."]}, {"from_charge": "−2", "to_charge": "−1", "above_valence_edge_in_hse06_ev": {"mean": 1.47, "standard_deviation": 0.51, "sites": 4}, "below_conduction_edge_in_hse06_ev": {"mean": 3.95, "standard_deviation": 0.15, "sites": 4}, "above_valence_edge_by_site_in_hse06_ev": [1.97, null, 0.95, 1.86, 1.13, null], "notes_on_hse06": ["At 2 of the 6 sites there is no value, as a carrier lay away from the defect, the orbital nearest the gap wasn't the defect's, the changed state wasn't found on it, or a calculation failed. The mean leaves such sites out."]}], "u_by_charge_in_hse06_ev": {"−1": {"mean": 1.19, "sites": 1}}, "states_in_hse06": [{"charge": "0", "sites_by_where_its_carriers_lie": {"on or beside the defect": 3, "some trapped elsewhere in the film": 3}, "sites_where_it_is_the_lowest_of_the_charges_tried_somewhere_in_the_gap": 6, "sites_by_unpaired_electrons": {"1": 5, "3": 1}, "sites_by_element_with_most_spin": {"Cu": 3, "N": 2, "O": 1}, "the_guests_spin_and_bonds_are_of": "the 3 of these sites with no carrier elsewhere", "spin_on_the_added_Cu_where_the_state_has_unpaired_electrons": {"mean": 0.34, "standard_deviation": 0.37, "sites": 3}, "bonds_of_the_added_Cu": {"O": {"mean_number": 2.3, "mean_length_angstrom": 1.8}, "N": {"mean_number": 1.0, "mean_length_angstrom": 1.92}}, "formation_energy_in_r2scan_ev": {"mean": 8.68, "standard_deviation": 0.96, "sites": 6}}, {"charge": "−1", "sites_by_where_its_carriers_lie": {"on or beside the defect": 5, "some trapped elsewhere in the film": 1}, "sites_where_it_is_the_lowest_of_the_charges_tried_somewhere_in_the_gap": 6, "sites_by_unpaired_electrons": {"2": 5, "0": 1}, "sites_by_element_with_most_spin": {"Cu": 4, "N": 1}, "the_guests_spin_and_bonds_are_of": "the 5 of these sites with no carrier elsewhere", "spin_on_the_added_Cu_where_the_state_has_unpaired_electrons": {"mean": 1.0, "standard_deviation": 0.09, "sites": 4}, "bonds_of_the_added_Cu": {"O": {"mean_number": 2.6, "mean_length_angstrom": 1.82}, "N": {"mean_number": 1.4, "mean_length_angstrom": 1.94}}, "formation_energy_in_r2scan_ev": {"mean": 9.15, "standard_deviation": 0.97, "sites": 6}}, {"charge": "−2", "sites_by_where_its_carriers_lie": {"on or beside the defect": 6}, "sites_where_it_is_the_lowest_of_the_charges_tried_somewhere_in_the_gap": 6, "sites_by_unpaired_electrons": {"1": 6}, "sites_by_element_with_most_spin": {"Cu": 6}, "spin_on_the_added_Cu_where_the_state_has_unpaired_electrons": {"mean": 0.74, "standard_deviation": 0.03, "sites": 6}, "bonds_of_the_added_Cu": {"O": {"mean_number": 2.5, "mean_length_angstrom": 1.88}, "N": {"mean_number": 1.0, "mean_length_angstrom": 1.94}}, "formation_energy_in_r2scan_ev": {"mean": 11.17, "standard_deviation": 1.15, "sites": 6}}], "film": {"cells": 6, "atoms_in_a_cell": {"N": 20, "O": 50, "Si": 40}, "atoms_of_all_its_cells_by_number_of_bonds_in_r2scan": {"N": {"2": 3, "3": 117}, "O": {"2": 298, "3": 2}, "Si": {"3": 1, "4": 239}}, "density_in_r2scan_rvv10_g_per_cm3": 2.5, "static_dielectric_constant_in_r2scan": 4.69, "electronic_dielectric_constant_in_r2scan": 2.55, "gap_in_hse06_ev": 5.45, "gap_in_r2scan_ev": 4.48, "cells_found_to_trap_one_hole_stably_with_nothing_added_in_hse06": "6 of 6", "level_of_that_hole_above_valence_edge_in_hse06_ev": {"mean": 0.21, "standard_deviation": 0.18, "sites": 6}, "cells_found_to_trap_one_electron_stably_with_nothing_added_in_hse06": "6 of 6", "level_of_that_electron_above_valence_edge_in_hse06_ev": {"mean": 4.62, "standard_deviation": 0.86, "sites": 6}}, "notes_on_the_results": {"warnings": ["HSE06 often shares a hole between two O in silica, as at five of our six sites of Al there, where spin resonance finds it on one."]}, "run_times": ["a batch of r²SCAN relaxations in our DFT code, 84 runs (110 atoms): 12 to 1,259 s each on 16 vCPUs (AMD EPYC, Intel Xeon).", "a batch of r²SCAN single points in our DFT code, 6 runs (110 atoms): 8 to 16 s each on 16 vCPUs (AMD EPYC).", "a batch of HSE06 relaxations in our DFT code, 33 runs (110 atoms): 61 to 3,267 s each on 16 vCPUs (AMD EPYC, Intel Xeon).", "a batch of HSE06 single points in our DFT code, 11 runs (110 atoms): 26 to 824 s each on 16 vCPUs (AMD EPYC)."]}